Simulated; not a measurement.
{"formula": "MgSiO3", "space_group": "P2_1/c", "property": "point defect", "of": {"defect": "interstitial Mg"}, "method": {"name": "HSE06 supercell at one k-point, with the atoms relaxed from where r²SCAN left them after a search in PBEsol, and corrected for its size, with r²SCAN's changes of energy in a larger supercell of 160 atoms", "program": "VASP 6.6.1, with our DFT code for the band gap and the permittivities, and pydefect 0.10.1 for the correction", "known_error": "This sort of defect wasn't checked systematically, but donors' levels deeper than 0.1 eV were 0.3 eV from measured ones on average, and anion vacancies' 0.5 eV; those tests had no larger supercell and no relaxation in the hybrid."}, "notes": ["Charges from +2 to 0 were calculated, in a supercell of 80 atoms whose images lie 9.6 Å apart. There, at one mean-value k-point, away from Γ, VASP relaxed 44 defect structures with PBEsol, and then, with r²SCAN, the best at each charge that the defect held. A relaxation stops, often at its first step in the second functional, once it is predicted to gain under 4 meV more in the first or 8 meV in the second, and that gain is counted. One that runs out of steps may have up to 50 meV left. The size correction (after Kumagai and Oba) uses a static permittivity of 6.0 to 7.5 by axis.", "Only its likeliest places were calculated, so a lower one may have been missed. Only the nearest neighbours are listed, so longer bonds may be left out.", "The remaining notes are on the crystal's structure and ground state.", "The gap in r²SCAN is typically 20 to 30% too narrow, by our tests."], "caution": "Some of these results are doubtful; see the notes after them.", "values": {"host_band_gap_eV": 6.73, "stable_charges": [2, 0], "further_charges_may_be_stable": true, "transition_levels": [{"charges": "+2/0", "above_valence_band_eV": 5.21, "below_conduction_band_eV": 1.52}]}, "structure": {"cell": {"a": 9.375, "b": 8.81, "c": 5.166, "beta": 103.28}, "sites": [["Mg", "4e", 0.2441, 0.0127, 0.4573], ["Mg", "4e", 0.2489, 0.6536, 0.4652], ["Si", "4e", 0.0536, 0.1629, 0.825], ["Si", "4e", 0.4567, 0.159, 0.2527], ["O", "4e", 0.1057, 0.193, 0.1543], ["O", "4e", 0.1239, 0.6604, 0.7474], ["O", "4e", 0.1344, 0.0176, 0.7447], ["O", "4e", 0.3665, 0.6604, 0.1797], ["O", "4e", 0.3769, 0.5009, 0.6979], ["O", "4e", 0.3938, 0.2185, 0.5115]], "relaxed_in": "r²SCAN", "starting_structure": "a measured one from the Crystallography Open Database"}, "ground_state": {"method": "r²SCAN", "program": "our DFT code", "energy_above_hull_meV_per_atom": 0, "magnetic_order": "none"}, "notes_on_the_results": {"notes": ["VASP then relaxed the perfect cell and three of the defect's structures in HSE06, on the same lattice. The perfect cell's atoms moved by up to 0.01 Å, which gained 0.02 eV, and the defect's structures were given the same moves beforehand. The valence-band top is the perfect cell's highest level, moved by r²SCAN's step from its k-point to the true top. The gap of 6.73 eV is HSE06's by our DFT code on r²SCAN's structure, plus the 0.01 eV by which relaxing widened it at the cell's k-point.", "With r²SCAN, VASP also relaxed the states that are stable or nearly so in a larger supercell, of 160 atoms whose images lie 12.3 Å apart, and corrected them likewise. That changed their energies by +0.04 eV at +2, +0.01 eV at +1 and −0.02 eV at 0. HSE06 wasn't run in that cell, and its energies at those charges are given the same changes.", "As the Fermi level rises through the gap, the defect's charge goes from +2 to 0. (+2/0) lies 5.21 eV above the valence-band top and 1.52 eV below the conduction-band bottom. It takes more than one electron at once (negative U), and there the charge +1 lies 0.48 eV higher. No negative state was found to be stable in the gap.", "Counting from the valence-band top, the study from r²SCAN's energies, in HSE06's gap of 6.72 eV on r²SCAN's structure, has (+2/0) at 5.22 eV.", "At a charge of +2, it has 6 O at 2.03 to 2.12 Å. At a charge of 0, it has 5 O at 1.88 to 2.14 Å, and one Si atom has moved 1.2 Å away from it.", "The defect's own relaxation in HSE06 gained 0.01 eV at +2, 0.02 eV at +1 and 0.02 eV at 0.", "The following capture's numbers are only for information, and aren't settled, since one of its two states isn't counted as stable. At a charge of 0 the defect can capture a hole from the valence-band top, which frees 4.73 eV. The atoms then rearrange, by 13.1 amu^½ Å in mass-weighted distance, and give 2.80 eV to phonons, so the emission peaks at 1.92 eV. Of that relaxation, 0.34 eV is the correction for the cell's size, mostly for the ions' polarisation beyond it. The motion and its forces are only those within the cell. An atom moves by 1.5 Å or more, so that distance is too long if a like site lies nearer. By the forces that set off that motion, the phonons' mean energy is 64 meV, and so the Huang–Rhys factor is 44. That makes the band 1.00 eV wide at half its height in the cold, and 1.09 eV at 300 K. The two states' parabolas cross 0.33 eV up, which is the classical barrier to capture without light. Any error in HSE06's gap passes into these energies. This capture is at the level (+1/0), 4.73 eV above the valence-band top and 2.01 eV below the conduction-band bottom. That isn't among the levels above, since the state at a charge of +1 misses being stable by 0.48 eV where it comes nearest. In that state, with one unpaired electron and 67% of the atoms' spin on one Si and two O, it has 6 O at 2.05 to 2.13 Å, and one Mg atom has moved 0.9 Å away from it.", "No run was made at a negative charge, since the search stops where PBEsol shows no level of the defect's own for more electrons, so such a state isn't ruled out.", "HSE06 often makes so wide a gap too narrow, by a few tenths of an eV or, in the widest, by over 2 eV, so levels may lie further from one edge or both than is given, and one just inside the true gap may be missed."]}, "run_times": {"this_property": ["Our DFT code, r²SCAN single point (40 atoms, 24 k-points): 24 s on 4 vCPUs (Intel Xeon 6975P-C).", "Our DFT code, HSE06 single point with band energies (40 atoms, 16 k-points, bands at 4 k-points): 3.5 min on 16 vCPUs (AMD EPYC).", "Our DFT code, r²SCAN single point with band energies (40 atoms, 54 k-points, bands at 4 k-points): 43 s on 4 vCPUs (AMD EPYC 7R13).", "Our DFT code, r²SCAN DFPT Γ-point phonons, permittivity and Born charges with their ground state (40 atoms, 24 k-points, further k-points of its own for the field's response): 2.1 min on 16 vCPUs (AMD EPYC).", "pydefect, finite-size charge corrections, 32 runs: 1 to 3 s each on 4 vCPUs, summing to 71 s.", "Its runs, timed or not, include those on the perfect crystal, and the semilocal search for the defect's structures."]}}